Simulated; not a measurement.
{"formula": "Ru", "space_group": "P6_3/mmc", "property": "dilute substitutional solute", "of": {"solute": "Pt"}, "method": {"name": "r²SCAN supercell, relaxed in a fixed cell and corrected for its strain", "program": "dft", "known_error": "In pure non-magnetic metals, plain r²SCAN missed 22 measured heats of solution by 0.13 eV on average and up to 0.5, 32 changes of volume by 0.6 Å³ and up to 3.8, with transition metals' the worst, and 18 bindings with a vacancy by 0.07 eV and up to 0.2, and all three heats at saturation were 0.3 to 0.7 eV too high."}, "notes": ["One atom of Pt took the place of one of Ru in a supercell of 48 atoms that repeats every 9.4 Å, and the atoms were relaxed in the fixed cell.", "No site between the atoms was calculated. Each relaxation kept its starting symmetry, so a lower form with less would have been missed. Zero-point motion and the entropy of vibrations are left out."], "values": {"replaces": "Ru", "heat_of_solution_from_its_element_eV": 0.0, "heat_of_solution_at_saturation_eV": 0.07, "change_of_volume_Å3_per_solute_atom": 1.6, "strongest_binding_with_a_neighbouring_vacancy_eV": 0.25}, "structure": {"cell": {"a": 2.704, "c": 4.261}, "sites": [["Ru", "2c", "1/3", "2/3", 0.25]], "relaxed_in": "r²SCAN", "starting_structure": "a measured one from the Crystallography Open Database"}, "ground_state": {"method": "r²SCAN", "program": "dft", "energy_above_hull_meV_per_atom": 0, "magnetic_order": "none"}, "notes_on_the_results": {"notes": ["Its heat of solution is 0.00 eV, counted from fcc Pt (space group Fm-3m). At saturation the heat is 0.07 eV, with a chemical potential, counted from the element at 0 K, of −0.07 eV for Pt, in equilibrium with solid RuPt from Alexandria. That heat depends on how stable solid RuPt really is, for which only a predicted structure was used. The higher that is, the less dissolves.", "Relaxing moves the nearest atoms: 12 Ru by 0.02 Å outwards on average. By the cell's stress and the host's bulk modulus, each atom of Pt would swell the crystal by 1.6 Å³, or 12% of a mean atom's volume. The Pt has next to no moment.", "Its binding energy with a vacancy of Ru at 2.70 Å is 0.25 eV, so they attract. There the Pt moves 0.04 Å towards the empty site. With other neighbours it is 0.24 eV for Ru at 2.64 Å. Each is counted from the solute and the vacancy in cells of their own, with every cell corrected for its strain."]}, "run_times": {"this_property": ["Choice of a supercell: 3 s on 16 vCPUs (AMD EPYC).", "r²SCAN single point, 3 runs (2 atoms, 5,184 k-points): 7 to 11 s each on 4 vCPUs (AMD EPYC), summing to 25 s.", "r²SCAN single point, 10 runs: from 45 s (48 atoms, 3×3×3 k-mesh, spin-polarised) to 4.7 min (47 atoms, 6×6×6 k-mesh) on 16 vCPUs (AMD EPYC), summing to 20 min.", "r²SCAN relaxation in a fixed cell, 8 runs (3×3×3 k-mesh): from 21 s (48 atoms, 3 steps) to 66 s (47 atoms, 5 steps) on 16 vCPUs (AMD EPYC), summing to 5.9 min.", "Together these used 7.0 vCPU-hours.", "Its runs, timed or not, include those on the perfect crystal, but not any shared ones behind its elements' energies and its competing phases."]}}